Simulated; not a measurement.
{"formula": "In6Sn8S19", "space_group": "P1", "property": "spin–orbit splittings at the band edges", "method": {"name": "r²SCAN with spin–orbit coupling", "program": "dft", "known_error": "In our tests on 11 semiconductors with no atom heavier than tellurium, r²SCAN's split-off energies were typically 5% under the measured ones (in Carrier and Wei, arXiv:cond-mat/0403409), while its gaps are usually too narrow, and its spin splittings have had only one test against measurement (Sakano et al., arXiv:1205.3005)."}, "notes": ["The bands, and so the gap, were made self-consistent with spin–orbit coupling, with no atom moved.", "Coordinates of k are in the reciprocal axes of the conventional cell."], "structure": {"cell": {"a": 3.847, "b": 14.985, "c": 15.052, "alpha": 62.83, "beta": 83.24, "gamma": 82.57}, "sites": [["In", "1a", 0, 0, 0], ["In", "1a", 0.0483, 0.7154, 0.2246], ["In", "1a", 0.2321, 0.2015, 0.3478], ["In", "1a", 0.2779, 0.7511, 0.7063], ["In", "1a", 0.422, 0.9365, 0.2467], ["In", "1a", 0.6258, 0.7792, 0.9765], ["Sn", "1a", 0.3106, 0.2611, 0.0542], ["Sn", "1a", 0.3547, 0.3155, 0.7573], ["Sn", "1a", 0.4743, 0.6398, 0.4863], ["Sn", "1a", 0.5797, 0.0835, 0.7337], ["Sn", "1a", 0.7076, 0.4021, 0.4761], ["Sn", "1a", 0.7084, 0.4535, 0.1864], ["Sn", "1a", 0.7626, 0.9666, 0.5192], ["Sn", "1a", 0.8076, 0.5136, 0.8762], ["S", "1a", 0.0383, 0.2271, 0.6719], ["S", "1a", 0.0982, 0.9101, 0.8869], ["S", "1a", 0.1364, 0.6632, 0.085], ["S", "1a", 0.1677, 0.3868, 0.3275], ["S", "1a", 0.2154, 0.9433, 0.644], ["S", "1a", 0.2672, 0.4613, 0.0087], ["S", "1a", 0.3108, 0.0074, 0.3828], ["S", "1a", 0.3468, 0.5592, 0.7475], ["S", "1a", 0.4812, 0.1183, 0.8974], ["S", "1a", 0.5229, 0.8603, 0.111], ["S", "1a", 0.5657, 0.5991, 0.3274], ["S", "1a", 0.6939, 0.1511, 0.4776], ["S", "1a", 0.7328, 0.7018, 0.8451], ["S", "1a", 0.7786, 0.2632, 0.2089], ["S", "1a", 0.8265, 0.7804, 0.5764], ["S", "1a", 0.8728, 0.3306, 0.9016], ["S", "1a", 0.9109, 0.0547, 0.1401], ["S", "1a", 0.9484, 0.8056, 0.3358], ["S", "1a", 1.0098, 0.4948, 0.5538]], "relaxed_in": "r²SCAN", "starting_structure": "a calculated one from the Materials Project"}, "values": {"r²SCAN_gap_without_the_coupling_eV": 0.63, "r²SCAN_gap_with_the_coupling_eV": 0.63, "valence_top_at": "near k = (−0.02, 0.31, 0.21)", "conduction_bottom_at": "near k = (0, 0.17, −0.08)", "valence_spin_splitting_meV": 1, "conduction_spin_splitting_meV": 6}, "ground_state": {"method": "r²SCAN", "program": "dft", "energy_above_hull_meV_per_atom": 22, "magnetic_order": "none"}, "notes_on_the_results": {"notes": ["Without the coupling, neither edge is a threefold level that lies clear of the other bands, so no split-off energy is given.", "Spins at the valence edge: the band's two branches lie 1.0 meV apart. The edge lies 0.126 Å⁻¹ from the zone-boundary point k = (0, 0.5, 0.5), where time reversal makes them meet, and 9.2 meV higher than the band there. That is more than the splitting, so the edge has been moved by something else, and no linear coefficient describes it.", "Spins at the conduction edge: the band's two branches lie 5.9 meV apart. The edge lies 0.103 Å⁻¹ from Γ, where time reversal makes them meet, and 11 meV lower than the band there. That is more than the splitting, so the edge has been moved by something else, and no linear coefficient describes it.", "The remaining notes are on the crystal's structure and ground state.", "At its size, the gap in r²SCAN is typically 20 to 40% too narrow, by our tests, and can be under half the real one."]}, "run_times": {"this_property": ["r²SCAN+SOC single point with band energies (33 atoms, 24 k-points, with a search for the band edges over many further k-points): 5.3 min on 16 vCPUs (AMD EPYC)."]}}